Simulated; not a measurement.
{"formula": "Ba2V2OSe2F2", "space_group": "I4/mmm", "property": "magnetic ordering temperature, exchange couplings and magnons", "method": {"name": "r²SCAN fit to collinear orders' energies, with a classical Monte Carlo", "program": "The DFT code and UppASD 6.0.2", "known_error": "On insulators in our tests, it came within a quarter of the measured ordering temperature for 8 of 17, and was mostly too high."}, "notes": ["These values belong to the calculated collinear order, which may well not be the real one, and another order would have others.", "The couplings are from the energies of collinear orders, with the relaxed crystal held. 12 runs were made, in cells of up to 18 atoms. The k-meshes have 50 to 100 points.", "The Curie–Weiss temperature is much rougher than an ordering temperature, and can have the wrong sign where couplings compete.", "A coupling's neighbours are the number of such pairs that an atom of its first site has, on average.", "With the same couplings, quantum spins S would have mean-field and Curie–Weiss temperatures (S + 1)/S times as large as these classical ones.", "The remaining notes are on the crystal's structure and ground state.", "r²SCAN can choose the wrong magnetic order, or give one to a crystal that really has none."], "caution": "Some of these results are doubtful; see the notes after them.", "structure": {"cell": {"a": 4.222, "c": 19.277}, "sites": [["Ba", "4e", 0, 0, 0.1686], ["V", "4c", 0, 0.5, 0], ["O", "2a", 0, 0, 0], ["Se", "4e", 0, 0, 0.4113], ["F", "4d", 0, 0.5, 0.25]], "relaxed_in": "r²SCAN", "starting_structure": "a calculated one from the Open Quantum Materials Database"}, "values": {"neel_temperature_K": 333, "mean_field_temperature_K": 1010, "curie_weiss_temperature_K": -1470, "model_keeps_the_order": true, "magnon_bandwidth_meV": 202, "fastest_magnon_speed_km_per_s": 50, "mean_spins_with_what_they_induce_μB": {"V": 3.0}, "chief_couplings": [{"pair": "V–V", "distance_Å": 2.99, "neighbours": 4, "spins": "opposed", "J_meV": -80.3}, {"pair": "V–V", "distance_Å": 4.22, "neighbours": 2, "spins": "parallel", "J_meV": -25.3}, {"pair": "V–V", "distance_Å": 4.22, "neighbours": 2, "spins": "parallel", "J_meV": 3.7}, {"pair": "V–V", "distance_Å": 5.97, "neighbours": 4, "spins": "parallel", "J_meV": -4.1}]}, "ground_state": {"method": "r²SCAN", "program": "dft", "energy_above_hull_meV_per_atom": 2, "magnetic_order": "antiferromagnetic"}, "notes_on_the_results": {"notes": ["They are fitted to E = −Σ J e·e over pairs of unit vectors, so a positive J favours parallel spins. There are 5 couplings, out to 9.6 Å, which take in those of longer bonds. Of the couplings, 1 is too small to tell from none, and taken as none. The fit has no separate term for one bond within that reach, at 6.68 Å, so its coupling is either missing or taken in by others. The fit misses the energies by 0.01 meV per spin, where those energies span 320 meV per spin.", "All of one atom's couplings add up to: V +262 meV. In such a sum each counts as positive where it favours this order. In the model, parallel spins lie 321 meV per spin above this order, with the structure held.", "In the model this order is stable against every small turn, so no spiral, canting or other order lies lower.", "In one direction its order has next to no stiffness, since its layers or chains are hardly coupled or since couplings cancel, and a lone layer or chain of such spins never quite orders. So the Monte Carlo's figure is only an estimate: the temperature at which the order spreads across the finite sample that was simulated, or across one of its layers. Whether and where the real crystal orders would depend on its anisotropy and on quantum fluctuations, which are left out.", "The magnons are from linear spin-wave theory without anisotropy. The long waves' speed in the slowest direction couldn't be settled.", "The remaining notes are on the crystal's structure and ground state.", "Without a U, the gap in r²SCAN of a compound with moments on an open d shell can be several times too narrow."]}, "run_times": {"this_property": ["r²SCAN single point, 5 runs (spin-polarised): from 12 s (9 atoms, 100 k-points) to 22 s (18 atoms, 50 k-points) on 4 vCPUs (AMD EPYC), summing to 77 s.", "r²SCAN single point, 7 runs (18 atoms, spin-polarised): from 8 s (75 k-points) to 12 s (60 k-points) on 16 vCPUs (AMD EPYC), summing to 76 s.", "UppASD, classical Heisenberg Monte Carlo temperature scan with the model's ground state and spin waves (2 spins and 12 couplings per cell, supercells of some thousands of spins): 22 s on 16 vCPUs (Intel Xeon).", "Together these used 31 vCPU-minutes."]}}